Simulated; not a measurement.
{"property": "XPS core-level shifts at a defect", "host": "zinc-blende InP", "formula": "InP", "space_group": "F-43m", "defect": "O on a site of P next to an interstitial H", "symbol": "O_P–H_i(+2)", "charge": 2, "series": ["Core-level shifts of O in zinc-blende InP", "Core-level shifts of the host's atoms around a guest on a site of P next to an interstitial H in zinc-blende InP"], "method": "Every value is calculated by DFT, and not measured, in the plane-wave PAW program VASP 6.6.1. The cell has 216 sites, on a lattice from r²SCAN in our DFT code, with one mean-value k-point, a cutoff of 410 eV and the PAW files H, In, O and P_GW. The In that gets a hole has In_d instead, whose d shell is in the valence, both with the hole and without, but not in the relaxation or the table of atoms. The start is the lowest state of this charge in an earlier search of many sites, shapes and spins, in r²SCAN and HSE06. Its relaxation is in the meta-GGA r²SCAN, as a closed shell. That state's bonds, charges and core levels are used to choose at most three atoms, within 5.5 Å of the defect. On that structure, r²SCAN, the screened hybrid HSE06 and the GGA PBEsol give each one's binding energy as the difference of two total energies (ΔSCF), without and with a whole core hole. Its electron leaves the cell, the valence electrons relax, and the atoms and the other core electrons are held. The hole has no spin, and there is no spin–orbit coupling. Such an energy holds a constant of the PAW file, so only its shift is given, from a reference in the same supercell. Our own code aligns each cell with the perfect one by its far atoms' core levels, and takes out the potential of a charged defect's images, as Kumagai and Oba's point charges (Phys. Rev. B 89, 195205) in the crystal's calculated static permittivity. Bader charges are from critic2, with the smooth valence density summed in the whole density's basins, so they can differ from all-electron ones. The warm-ups start from neutral atoms' density, which in a charged cell draws a harmless warning from VASP's mixer (BRMIX).", "definitions": "A positive shift is to a higher binding energy. It's that between two peaks of one sample, with one Fermi level, in the limit of few defects. A defect that moves the Fermi level also moves all the peaks together, which isn't counted. A charged defect's own potential is counted, with no screening by free carriers or by a nearby defect of the other sign. The initial-state part is from the Kohn–Sham core level in the ground state, and the screening part is the rest, which is negative where the electrons screen the hole better than at the reference. The final state is the one that an SCF with a closed shell reached, and there are no satellites, widths or intensities. Few atoms lie beside a dilute defect, so a shift doesn't show that its peak could be seen. A small v is a vacancy.", "lab_check": "This method missed its lab check, whose mark was a mean miss of 25%. On 36 shifts of a host's atom with one or two known bonds changed, r²SCAN's mean miss was 0.63 eV, or 56% of the measured shifts' mean size (59% in HSE06 and 52% in PBEsol). Of the 34 that were measured at 0.3 eV or more, it gave 33 the right sign and 1 almost no shift, but it gave the smaller shift of Si–H in silicon the wrong sign. All are lines of O, C, Si, Ge or As, so no metal's line was checked, and none was measured at a lone defect in a bulk crystal. They are of the same bond at a surface, at an interface or in a film, where its strain, screening and charge differ. Our shift was too large in 13 of the 14 where our defect was charged (mostly O–H), and too small in 15 of the 22 where it was neutral. On 6 shifts between two forms of a guest, mostly in heavily doped or implanted samples, r²SCAN's mean miss was 2.55 eV (89%), with every sign right. Most of that miss is from two shifts in SiO₂ between forms of opposite charge, which it made about 2.5 times too large.", "known_error": "In our tests in r²SCAN, a cell about twice as large moved 35 shifts at 16 charged defects by a mean 0.02 eV (1.5% of their mean size) and at most 0.08, and 12 shifts at 6 neutral ones by a mean 0.04 eV (6%) and at most 0.15, at a deep defect in silicon. A cutoff of 600 eV with harder PAW files for the light elements moved 20 shifts by a mean 0.01 eV (0.7%). Like atoms' core levels in the perfect cells differ by up to 0.04 eV, and mostly by under 0.01, so a shift of under 0.1 eV means little. Searching 61 defects again, with three times the random moves, found a lower state at 7 of their 183 stable charges (4%).", "notes": ["H has no core level.", "With one k-point, atoms that should be alike beside a deep defect in silicon can differ in their places and shifts, and the most shifted of them is the one given. This host's narrow gap probably gives it the same error.", "In our tests on a few gas molecules, the frozen core of this PAW file for P made P 2p shifts about 8% larger than all-electron ΔSCF's in PySCF."], "lines": [{"line": "O 1s", "atom": "O1", "which": "the defect's own O", "neighbours_in_r²SCAN": "1 H at 0.98 Å and 2 In at 2.29 Å", "Bader_charge_in_r²SCAN_e": -1.23, "against": "the line of O_P(+1) in the same crystal", "shift_eV": {"r²SCAN": 1.46, "HSE06": 1.44, "PBEsol": 1.28}, "agreement_between_methods": "The three methods agree on the sign. They span 0.18 eV, or 13% of their mean size.", "parts_in_r²SCAN_eV": {"initial_state": 0.26, "screening": 1.2}, "alignment_and_images_included_in_r²SCAN_eV": 0.19, "reference_sites_in_r²SCAN": [{"neighbours": "4 In at 2.34 Å", "Bader_charge_e": -1.14}]}, {"line": "In 3d", "atom": "In4", "which": "the In whose bonds the defect changes most, or one of several such, which is on or near a site of its own, 2.3 Å from the nearest part of the defect", "neighbours_in_r²SCAN": "1 O at 2.29 Å and 3 P at 2.53 to 2.56 Å", "Bader_charge_in_r²SCAN_e": 0.96, "against": "the line of In in the perfect crystal", "shift_eV": {"r²SCAN": 0.84, "HSE06": 0.87, "PBEsol": 0.75}, "agreement_between_methods": "The three methods agree on the sign. They span 0.12 eV, or 15% of their mean size.", "parts_in_r²SCAN_eV": {"initial_state": 0.7, "screening": 0.14}, "alignment_and_images_included_in_r²SCAN_eV": 0.32, "reference_sites_in_r²SCAN": [{"neighbours": "4 P at 2.56 Å", "Bader_charge_e": 0.82}]}, {"line": "P 2p", "atom": "P6", "which": "of the P at and around the defect, the one with the largest initial-state shift, which is on or near a site of its own, 2.9 Å from the nearest part of the defect", "neighbours_in_r²SCAN": "4 In at 2.51 to 2.61 Å", "Bader_charge_in_r²SCAN_e": -0.83, "against": "the line of P in the perfect crystal", "shift_eV": {"r²SCAN": 0.62, "HSE06": 0.64, "PBEsol": 0.58}, "agreement_between_methods": "The three methods agree on the sign. They span 0.06 eV, or 10% of their mean size.", "parts_in_r²SCAN_eV": {"initial_state": 0.64, "screening": -0.02}, "alignment_and_images_included_in_r²SCAN_eV": 0.31, "reference_sites_in_r²SCAN": [{"neighbours": "4 In at 2.56 Å", "Bader_charge_e": -0.82}]}], "structure_in_r²SCAN": {"shape": "One O lies 0.76 Å from a 4-fold site of P, with 1 H at 0.98 Å and 2 In at 2.29 Å. One H lies between the sites, with 1 O at 0.98 Å, 3 In at 2.56 to 2.79 Å and 1 P at 2.94 Å. Those two atoms are 0.98 Å apart.", "largest_force_eV_per_Å": 0.04, "triplet_above_the_closed_shell_at_this_structure_and_k_point_eV": 1.43, "references": {"O_P(+1)": "One O lies on a 4-fold site of P, with 4 In at 2.34 Å."}, "primitive_cell_Å": ["2.9534 -2.9534 0.0000", "-2.9534 0.0000 -2.9533", "2.9534 2.9534 0.0000"], "supercell_matrix": [[-3, -6, -3], [-3, 0, 3], [-3, 0, -3]], "nearest_image_Å": 17.7}, "run_times": ["r²SCAN relaxation in VASP, with core levels and a triplet's single point, 2 runs (216 to 217 atoms): 2,052 to 6,314 s each on 16 vCPUs (AMD EPYC).", "r²SCAN relaxation of the perfect cell in VASP, with core levels (216 atoms): 463 s on 16 vCPUs (Intel Xeon).", "r²SCAN single point in VASP, and its Bader charges in critic2, 3 runs (216 to 217 atoms): 436 to 673 s each on 16 vCPUs (AMD EPYC, Intel Xeon).", "r²SCAN single points without a core hole and with each, in VASP, from a semilocal warm-up, 5 runs (216 to 217 atoms): 884 to 2,132 s each on 16 vCPUs (AMD EPYC, Intel Xeon).", "HSE06 single point without a core hole, in VASP, from a semilocal warm-up, 5 runs (216 to 217 atoms): 1,694 to 3,954 s each on 16 vCPUs (AMD EPYC, Intel Xeon).", "HSE06 single point with a core hole, in VASP, from a semilocal warm-up, 6 runs (216 to 217 atoms): 2,378 to 3,381 s each on 16 vCPUs (AMD EPYC, Intel Xeon).", "PBEsol single points without a core hole and with each, in VASP, from a semilocal warm-up, 5 runs (216 to 217 atoms): 470 to 1,014 s each on 16 vCPUs (AMD EPYC, Intel Xeon).", "PBEsol single point without a core hole, in VASP, from a semilocal warm-up (216 atoms): 196 s on 16 vCPUs (Intel Xeon)."]}